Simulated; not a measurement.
{"formula": "CrRh5Al4", "space_group": "P4/mmm", "property": "magnetic moments under pressure", "method": {"name": "r²SCAN, from cells of slightly less and more volume with the shape and atoms relaxed, at 0 K", "program": "dft", "known_error": "In our tests of r²SCAN on three strongly magnetic metals, the net moment's fall with pressure was within 12% of the measured one in two of them, but three times too small in YFe₂, and in 29 crystals whose d ln m/d ln V was 1 or more, another meta-GGA found no magnetic order in half, and typically differed by a factor of two in the rest."}, "notes": ["The remaining notes are on the crystal's structure and ground state.", "r²SCAN puts the magnetic metals Cr, Fe and Co too low in energy beside many of their compounds, so one that has been made can seem unstable, most of all where that element is among its competing phases.", "A non-collinear magnetic order, of which none was calculated, may be lower.", "r²SCAN can give a metal moments that are too large, or that the real one lacks, and can choose the wrong order."], "caution": "The crystal's structure or ground state is in some doubt; see the notes after the results.", "structure": {"cell": {"a": 2.956, "c": 15.291}, "sites": [["Cr", "1a", 0, 0, 0], ["Rh", "1d", 0.5, 0.5, 0.5], ["Rh", "2h", 0.5, 0.5, 0.1107], ["Rh", "2h", 0.5, 0.5, 0.3053], ["Al", "2g", 0, 0, 0.2036], ["Al", "2g", 0, 0, 0.4015]], "relaxed_in": "r²SCAN", "starting_structure": "a calculated one from the Alexandria database"}, "values": {"log_moment_slope_with_log_volume": 0.97, "hydrostatic_bulk_modulus_GPa": 202}, "ground_state": {"method": "r²SCAN", "program": "dft", "energy_above_hull_meV_per_atom": 10, "magnetic_order": "antiferromagnetic"}, "notes_on_the_results": {"notes": ["With 2% less and more volume (steps of 0.02 in ln V), and the shape and atoms relaxed, in the same magnetic order, the pressure changes by +4.24 and −3.85 GPa, which is a bulk modulus of 202 GPa. Each 1% of volume changes a by 0.32% and c by 0.35%.", "The integral of the spin density's size, which is 0.37 μB per atom, changes by −1.96% when squeezed and by +1.93% when stretched, so d ln m/d ln V is 0.97.", "The remaining notes are on the crystal's structure and ground state.", "Against the structure on which the magnetic orders were first compared, the lowest one's relaxation strains the crystal by up to 2.1% and shifts atoms by up to 0.09 Å."]}, "run_times": {"this_property": ["r²SCAN relaxation in a fixed cell, 5 runs (20 atoms, 324 k-points, spin-polarised): from 28 s (2 steps) to 72 s (4 steps) on 16 vCPUs, summing to 3.4 min."]}}